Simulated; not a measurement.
{"formula": "Sr2PH", "space_group": "P2_1/c", "property": "band gap", "method": {"name": "HSE06, without phonons or spin–orbit coupling, but for the values that name the coupling", "program": "dft", "known_error": "In our tests on 150 semiconductors to which it gave 1 to 4 eV, HSE06 missed the measured gap by 0.3 eV on average, and was up to about 1 eV too narrow in ionic ones."}, "notes": ["HSE06's band edges were sought on its k-mesh, at points where the ground state's bands lie at or near their edges, and where its own levels pointed to a narrower gap. So a place that symmetry doesn't fix is usually taken from those bands, and is only rough.", "Coordinates of k are in the reciprocal axes of the conventional cell."], "structure": {"cell": {"a": 7.302, "b": 7.884, "c": 7.114, "beta": 103.63}, "sites": [["Sr", "4e", 0.0692, 0.1245, 0.2685], ["Sr", "4e", 0.4193, 0.7402, 0.4845], ["P", "4e", 0.2982, 0.0612, 0.6884], ["H", "4e", 0.1414, 0.6517, 0.631]], "relaxed_in": "r²SCAN", "starting_structure": "a calculated one from the Alexandria database"}, "values": {"band_gap_eV": 2.31, "gap_type": "indirect", "valence_top_at": "zone-boundary point k = (0.5, 0, 0)", "conduction_bottom_at": "near k = (0, 0.25, 0)", "least_direct_gap_eV": 2.45, "least_direct_gap_at": "zone-boundary point k = (0.5, 0, 0)", "band_gap_with_spin_orbit_eV": 2.31}, "ground_state": {"method": "r²SCAN", "program": "dft", "energy_above_hull_meV_per_atom": 0, "band_gap_eV": 1.93, "magnetic_order": "none"}, "notes_on_the_results": {"notes": ["Spin–orbit coupling doesn't change the gap in r²SCAN on this structure, and so is taken not to change HSE06's."]}, "run_times": {"this_property": ["HSE06 single point with band energies (16 atoms, 30 k-points, bands at 7 k-points): 24 s on 16 vCPUs (Intel Xeon).", "r²SCAN+SOC single point with band energies (16 atoms, 30 k-points, with a search for the band edges over many further k-points): 23 s on 16 vCPUs (Intel Xeon).", "Together these used 13 vCPU-minutes.", "Of these, the runs added for a study of the band edges with spin–orbit coupling (methods run: r²SCAN+SOC) used 6.1 vCPU-minutes.", "A calculation may also rest on runs that weren't added for it."]}}